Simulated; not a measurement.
{"formula": "NaHSO4·H2O", "space_group": "Cc", "property": "dielectric response", "method": {"name": "r²SCAN perturbation theory, at 0 K", "program": "dft"}, "notes": ["Harmonic stretches of bonds to H lie several per cent above the real ones.", "Any group that turns in the real crystal, and would add to the static permittivity, is held here in one orientation.", "The indices and the reflectance, at normal incidence, hold well below the gap and above the vibrations, and the polarisability is by Clausius and Mossotti's relation. A single permittivity is a mean over directions, and the single index and the reflectance follow from the mean electronic permittivity. The principal indices are listed lowest first, and the birefringence is their spread.", "Tensors have x along a and y in the plane of a and b, and a Born tensor is that of the atom at its site's listed position, with a row for each direction of the field. An element's sites are numbered in the structure's order.", "The listed frequencies are harmonic, at Γ and transverse, with each degenerate set given once. Stability away from Γ wasn't calculated.", "The static permittivity is for a cell that keeps its shape, so it leaves out any part from a piezoelectric strain.", "The remaining notes are on the crystal's structure and ground state.", "The gap in r²SCAN is typically 20 to 30% too narrow, by our tests."], "values": {"static_permittivity": 4.79, "electronic_permittivity": 2.14, "ionic_permittivity": 2.64, "refractive_index": 1.46, "principal_refractive_indices": [1.439, 1.464, 1.487], "birefringence": 0.048, "reflectance_below_the_gap": 0.035, "electronic_polarisability_Å3_per_formula_unit": 7.0, "static_permittivity_tensor": [[4.68, 0, -1.02], [0, 4.5, 0], [-1.02, 0, 5.18]], "electronic_permittivity_tensor": [[2.17, 0, -0.07], [0, 2.14, 0], [-0.07, 0, 2.12]], "born_charges_e": [{"site": "Na", "mean": 1.13, "tensor": [[1.13, 0.07, 0.03], [0.03, 1.18, -0.05], [0.1, -0.07, 1.07]]}, {"site": "H1", "mean": 0.54, "tensor": [[0.43, 0.14, 0.01], [0.21, 0.78, 0.09], [-0.01, -0.01, 0.4]]}, {"site": "H2", "mean": 0.51, "tensor": [[0.88, 0, 0.07], [-0.12, 0.27, -0.02], [0.01, -0.02, 0.37]]}, {"site": "H3", "mean": 0.76, "tensor": [[0.64, 0.37, -0.4], [0.31, 0.7, -0.32], [-0.58, -0.57, 0.93]]}, {"site": "S", "mean": 3.2, "tensor": [[3.16, -0.07, -0.39], [-0.08, 3.15, 0.07], [-0.18, -0.23, 3.28]]}, {"site": "O1", "mean": -1.29, "tensor": [[-1.42, 0.46, 0.26], [0.45, -1.46, -0.34], [0.2, -0.22, -0.99]]}, {"site": "O2", "mean": -1.25, "tensor": [[-1.15, 0.26, -0.18], [0.27, -1.55, 0.28], [-0.24, 0.28, -1.04]]}, {"site": "O3", "mean": -1.28, "tensor": [[-1.01, 0, -0.09], [-0.06, -1.1, -0.5], [-0.1, -0.7, -1.73]]}, {"site": "O4", "mean": -1.35, "tensor": [[-1.59, 0.11, 0.71], [0.11, -1.07, -0.02], [0.79, -0.03, -1.41]]}, {"site": "O5", "mean": -0.95, "tensor": [[-1.07, 0.08, -0.02], [0.18, -0.9, 0.07], [0.01, -0.01, -0.88]]}], "infrared_active_frequencies_cm-1": [60, 87, 92, 97, 101, 115, 123, 137, 142, 151, 165, 167, 171, 194, 197, 207, 217, 235, 250, 287, 298, 405, 418, 434, 462, 528, 532, 564, 568, 576, 579, 599, 600, 665, 667, 697, 698, 836, 843, 854, 863, 1037, 1076, 1188, 1193, 1230, 1242, 1315, 1326, 1669, 1672, 2993, 3064, 3573, 3580, 3608, 3610], "permittivity_that_each_adds": [0.02, 0.01, 0.07, 0.01, 0.1, 0.22, 0.0, 0.11, 0.28, 0.04, 0.28, 0.0, 0.24, 0.03, 0.14, 0.18, 0.05, 0.0, 0.02, 0.05, 0.0, 0.01, 0.0, 0.01, 0.0, 0.0, 0.12, 0.05, 0.0, 0.05, 0.0, 0.03, 0.0, 0.01, 0.11, 0.02, 0.02, 0.01, 0.06, 0.01, 0.01, 0.04, 0.01, 0.04, 0.01, 0.03, 0.05, 0.0, 0.02, 0.0, 0.01, 0.03, 0.01, 0.0, 0.0, 0.01, 0.0], "other_optical_frequencies_cm-1": [], "highest_polar_longitudinal_frequency_cm-1": 3632}, "measured": ["Measured: refractive index 1.47 (at 589 nm, greatest principal value, 298 K).", "Measured: refractive index 1.46 (at 589 nm, middle principal value)."], "structure": {"cell": {"a": 7.78, "b": 7.724, "c": 7.972, "beta": 117.27}, "sites": [["Na", "4a", 0, 0.0269, 0], ["H", "4a", 0.0531, 0.2599, 0.2955], ["H", "4a", 0.342, 0.3016, 0.7125], ["H", "4a", 0.3827, 0.0402, 0.4963], ["S", "4a", 0.0174, 0.3818, 0.7487], ["O", "4a", 0.0895, 0.2417, 0.6767], ["O", "4a", 0.1592, 0.4815, 0.3383], ["O", "4a", 0.3399, 0.0321, 0.0749], ["O", "4a", 0.4291, 0.1797, 0.3651], ["O", "4a", 0.4729, 0.3433, 0.7513]], "relaxed_in": "r²SCAN", "starting_structure": "a measured one from the Crystallography Open Database"}, "ground_state": {"method": "r²SCAN", "program": "dft", "energy_above_hull_meV_per_atom": 0, "magnetic_order": "none"}, "notes_on_the_results": {"notes": ["Of the 2.64 that the ions add to the mean permittivity, 0.28 comes from the vibration at 142 cm⁻¹ (kinetic energy 73% Na and 25% O), 0.28 from that at 165 cm⁻¹ (80% Na and 17% O) and 0.24 from that at 171 cm⁻¹ (55% O and 36% Na). The lowest vibration that adds 0.1 or more is at 101 cm⁻¹ (84% O and 13% S), and adds 0.10. The polar vibrations' mean frequency, weighted by what each adds and taken over inverse squares, is 172 cm⁻¹. That leaves out those under 92 cm⁻¹, which together add only 0.03.", "The lowest optical vibration's kinetic energy is 78% O and 17% S, and the highest one's 92% H."], "on_the_method": {"known_error": "In our tests against measurements, in r²SCAN, electronic permittivities of main-group and closed-shell compounds were typically 4% too high (65 crystals), and static ones under 20 were 4% off (85, mostly measured at room temperature), but no tested crystal was molecular or hydrogen-bonded."}}, "run_times": {"this_property": ["r²SCAN DFPT Γ-point phonons, permittivity and Born charges with their ground state (20 atoms, 45 k-points, further k-points of its own for the field's response): 33 s on 16 vCPUs (AMD EPYC)."]}}